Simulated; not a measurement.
{"formula": "SrMoO4", "space_group": "I4_1/a", "property": "point defect", "of": {"defect": "Mo on Sr's site"}, "method": {"name": "r²SCAN supercell at one k-point, searched from several starting structures in PBEsol, corrected for its size, and set against HSE06's band edges", "program": "VASP 6.6.1, with our DFT code for the band edges and the permittivity, and pydefect 0.10.1 for the correction", "known_error": "This sort of defect wasn't checked systematically, but donors' levels deeper than 0.1 eV were 0.4 eV from measured ones on average, and anion vacancies' 0.6 eV; formation energies were 0.5 eV off for Schottky and Frenkel pairs, nearly all in halides, and a like calculation of neutral oxygen vacancies was 0.8 eV off."}, "notes": ["Charges from +4 to −4 were calculated, in a supercell of 60 atoms whose images lie 10.4 Å apart. There, at one mean-value k-point, away from Γ, VASP relaxed 42 defect structures with PBEsol, and then, with r²SCAN, the best at each charge that the defect held. A relaxation stops, often at its first step in the second functional, once it is predicted to gain under 4 meV more in the first or 8 meV in the second, and that gain is counted. One that runs out of steps may have up to 50 meV left. The size correction (after Kumagai and Oba) uses a static permittivity of 7.9 to 9.9 by axis.", "The remaining notes are on the crystal's structure and ground state.", "In a wide-gap oxide of Ti, V, Nb, Ta, Mo or W, the gap in r²SCAN is typically 0 to 15% below the measured edge of absorption, by our tests."], "caution": "Some of these results are doubtful; see the notes after them.", "values": {"host_band_gap_eV": 5.25, "stable_charges": null, "transition_levels": [{"charges": "+4/+3", "above_valence_band_eV": null, "below_conduction_band_eV": null}, {"charges": "+3/+2", "above_valence_band_eV": 1.98, "below_conduction_band_eV": 3.26}, {"charges": "+2/+1", "above_valence_band_eV": 2.51, "below_conduction_band_eV": 2.74}, {"charges": "+1/0", "above_valence_band_eV": null, "below_conduction_band_eV": null}, {"charges": "0/-1", "above_valence_band_eV": null, "below_conduction_band_eV": null}, {"charges": "-1/-2", "above_valence_band_eV": 4.95, "below_conduction_band_eV": 0.29}], "formation_energy_with_fermi_level_at_valence_band_top_eV": {"+4": null, "+3": -4.93, "+2": -2.94, "+1": -0.44, "0": null, "-1": 8.08, "-2": 13.03, "-3": 18.8}, "formation_energy_with_fermi_level_in_mid_gap_eV": 2.18, "growth_for_these_energies": {"favours_the_defect": "most", "chemical_potentials_from_elements_at_0_K_eV": {"Mo": -0.52, "Sr": -4.49}, "in_equilibrium_with": ["solid MoO₂ from the Materials Project"]}, "opposite_growth": {"chemical_potentials_from_elements_at_0_K_eV": {"Mo": -7.28, "Sr": -4.95}, "in_equilibrium_with": ["O₂ gas at 1000 K and 1 bar", "solid Sr₃MoO₆ (structure by analogy)"], "adds_to_formation_energy_eV": 6.3}, "unpaired_electrons": {"+4": 0, "+3": 1, "+2": 2, "+1": 3, "0": 0, "-1": 1, "-2": 2}, "capture_of_a_carrier": {"charge_before": 2, "captures": "electron", "zero_phonon_line_eV": 2.74, "relaxation_energy_eV": 1.41, "mean_phonon_energy_meV": 35, "huang_rhys_factor": 40.6, "classical_barrier_to_nonradiative_capture_eV": 0.31, "emission_peak_if_radiative_eV": 1.33, "emission_width_at_300_K_eV": 0.68}}, "structure": {"origin_choice": 2, "cell": {"a": 5.411, "c": 11.984}, "sites": [["Sr", "4a", 0, 0.25, 0.125], ["Mo", "4b", 0, 0.25, 0.625], ["O", "16f", 0.1379, 0.0137, 0.7065]], "relaxed_in": "r²SCAN", "starting_structure": "a measured one from the Crystallography Open Database"}, "ground_state": {"method": "r²SCAN", "program": "our DFT code", "energy_above_hull_meV_per_atom": 0, "magnetic_order": "none"}, "notes_on_the_results": {"notes": ["Aligned by the mean electrostatic potential, HSE06's valence-band top lies 0.71 eV below r²SCAN's, and its conduction-band bottom 0.38 eV above r²SCAN's, whose gap is 4.15 eV with the supercell's settings. Unless it is said below, a deep level stays put while those edges move, so its depth changes by that edge's shift.", "At a charge of +4, it has 8 O at 1.96 to 2.25 Å, where Sr had 8 O at 2.58 to 2.61 Å. At a charge of +3, with one unpaired electron and 88% of the atoms' spin on one Mo, it has 8 O at 2.08 to 2.22 Å, where Sr had 8 O at 2.58 to 2.61 Å. At a charge of +2, with two unpaired electrons and 90% of the atoms' spin on one Mo, it has 8 O at 2.11 to 2.37 Å, where Sr had 8 O at 2.58 to 2.61 Å. At a charge of +1, with three unpaired electrons and 89% of the atoms' spin on one Mo, it has 6 O at 2.13 to 2.23 Å, where Sr had 8 O at 2.58 to 2.61 Å, and lies 0.4 Å off the site. At a charge of −1, with one unpaired electron and 73% of the atoms' spin on one Mo, it has 5 O at 2.00 to 2.19 Å, where Sr had 8 O at 2.58 to 2.61 Å, and lies 1.7 Å off the site.", "At a charge of +2 the defect can capture an electron from the conduction-band bottom, which frees 2.74 eV. The atoms then move, by 7.3 amu^½ Å in mass-weighted distance, and give 1.41 eV to phonons, so the emission peaks at 1.33 eV. Of that relaxation, 0.32 eV is the correction for the cell's size, mostly for the ions' polarisation beyond it. The motion and its forces are only those within the cell. By the forces that set off that motion, the phonons' mean energy is 35 meV, and so the Huang–Rhys factor is 41. That makes the band 0.52 eV wide at half its height in the cold, and 0.68 eV at 300 K. The two states' parabolas cross 0.31 eV up, which is the classical barrier to capture without light. Any error in HSE06's gap passes into these energies. Stiff modes rule the phonons' mean energy, so the Huang–Rhys factor is a lower bound. The electron is taken from its band's edge, though by this method it first traps itself in this crystal, by 0.76 eV, which would lower the zero-phonon line by as much. In our tests in GaN, this method's emission peaks were 0.15 to 0.9 eV too low.", "Where Mo has a partly filled d or f shell, its levels are less sure, since r²SCAN misplaces such a shell. That near the conduction-band bottom, and at so high a charge, (−1/−2) may not lie in the gap at all, given the error of the correction for the cell's size.", "The closed shell at a charge of 0 came out unstable beside a stable open one, from whose structure it wasn't started. So a lower form or spin of it may have been missed, and its energy and levels aren't settled. A separate search, for the crystal's doping limits, found this defect lower, with a formation energy at the valence-band top of −6.08 eV at a charge of +4. So which charges are stable isn't settled, nor is any level or energy that this undercuts.", "These numbers aren't settled, and are only for information. The charges that came out stable are +4, +3, +2, +1, −1 and −2. With the Fermi level at the valence-band top, the formation energy came out at −5.76 eV at a charge of +4 and 4.02 eV at 0. Counted from the valence-band top, the runs put the level (+4/+3) at 0.83 eV and the level (+1/−1) at 4.26 eV.", "With the Fermi level at the valence-band top, the formation energy is 24.86 eV at a charge of −4. By these runs that charge is never stable, and in a larger cell the defect may not keep it.", "O₂ is taken as no richer than at 1000 K and 1 bar, and all else is at 0 K. With the Fermi level less than 1.64 eV above the valence-band top its energy is below zero, so it would form until it had pushed the Fermi level back.", "At a charge of −3, where it isn't stable, the last carriers may be the band's own, which only so small a cell holds near the defect. The size correction reaches 3.3 eV, so the energy at a charge of +4, +3 and −3 is less sure. The level (−1/−2) lies inside r²SCAN's own conduction band, and would leave the gap if it moved with that edge to HSE06's. By this method, the last electron at a charge of −2 is bound hardly more deeply, if at all, than one that traps itself in the perfect crystal, which gains 0.76 eV with its self-interaction avoided. So it may belong or pass to the host, and that charge may not be stable. Its structure at a charge of 0 and −2 isn't described here, and may differ by bonds that are broken or made. Each charge's spin was chosen in PBEsol, at a k-point that splits degenerate levels, so a higher one may be the true one. Places off the site weren't searched at a charge of +4, and so small an ion may lie lower at one. Only the nearest neighbours are listed, so longer bonds may be left out. In such a compound of Mo, HSE06's gap may be too wide as well as too narrow, and the levels' depths err with it. The edges' error also passes into the formation energies of charged states, and of those with a shallow or localised carrier.", "The remaining notes are on the crystal's structure and ground state.", "Learned potentials relaxed some other structures of this formula and put them higher, and DFT didn't calculate them, so one may still be lower."]}, "run_times": {"this_property": ["Our DFT code, r²SCAN single point (12 atoms, 75 k-points): 3 s on 4 vCPUs (AMD EPYC).", "Our DFT code, HSE06 single point with band energies (12 atoms, 32 k-points, bands at 1 k-point): 15 s on 16 vCPUs (AMD EPYC).", "Our DFT code, r²SCAN single point with band energies (12 atoms, 128 k-points, bands at 4 k-points): 11 s on 4 vCPUs (AMD EPYC).", "Our DFT code, r²SCAN DFPT Γ-point phonons, permittivity and Born charges with their ground state (12 atoms, 75 k-points, 75-point k-mesh for the density and further k-points of its own for the field's response): 11 s on 16 vCPUs (AMD EPYC).", "pydefect, finite-size charge corrections, 44 runs: 2 to 4 s each on 4 vCPUs (Intel Xeon), summing to 91 s.", "Its runs, timed or not, include those on the perfect crystal, and any on an element, but not those behind its hull of competing phases."]}}